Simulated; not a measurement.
{"formula": "Ag2BeSiS4", "space_group": "I-4", "property": "point defect", "of": {"defect": "Mn on Be's site"}, "method": {"name": "DD-RSH-CAM supercell at one k-point, with the atoms held where r²SCAN left them after a search in PBEsol, and corrected for its size", "program": "VASP 6.6.1, with our DFT code for the band gap and the permittivities, and pydefect 0.10.1 for the correction", "known_error": "Only four levels of V to Ni in semiconductors were checked, which were 0.5 eV from measured ones on average and up to 1.2."}, "notes": ["Charges from +3 to −3 were calculated, in a supercell of 48 atoms whose images lie 10.1 Å apart. There, at one mean-value k-point, away from Γ, VASP relaxed 42 defect structures with PBEsol, and then, with r²SCAN, the best at each charge that the defect held. A relaxation stops, often at its first step in the second functional, once it is predicted to gain under 4 meV more in the first or 8 meV in the second, and that gain is counted. One that runs out of steps may have up to 50 meV left. The size correction (after Kumagai and Oba) uses a static permittivity of 8.1 to 8.6 by axis.", "The remaining notes are on the crystal's structure and ground state.", "r²SCAN puts Cu's and Ag's filled d levels too high, so such a compound's gap is typically 0.6 to 1.1 eV too narrow, and can close."], "caution": "Some of these results are doubtful; see the notes after them.", "values": {"stable_charges": null, "transition_levels": null}, "structure": {"cell": {"a": 5.63, "c": 9.646}, "sites": [["Ag", "2a", 0, 0, 0], ["Ag", "2c", 0, 0.5, 0.25], ["Be", "2b", 0, 0, 0.5], ["Si", "2d", 0, 0.5, 0.75], ["S", "8g", 0.1858, 0.25, 0.6232]], "relaxed_in": "r²SCAN", "starting_structure": "a calculated one from the Alexandria database"}, "ground_state": {"method": "r²SCAN", "program": "our DFT code", "energy_above_hull_meV_per_atom": 0, "magnetic_order": "none"}, "notes_on_the_results": {"notes": ["VASP then ran DD-RSH-CAM on five of the defect's structures and on the perfect cell, with the atoms held. Those are the states that were stable in r²SCAN or might become so, with any other spin that lay lowest in PBEsol but that neither of the two could hold, and the hybrid hasn't tested any other charge. The valence-band top is the perfect cell's highest level, moved by r²SCAN's step from its k-point to the true top, and the gap of 3.9 eV is DD-RSH-CAM's by our DFT code. DD-RSH-CAM's share of exact exchange falls from 100% at short range to 17% at long range, which is the inverse of the crystal's electronic permittivity, and is half way between at 0.4 Å.", "Its levels in DD-RSH-CAM aren't settled, since at a charge of +1 a carrier has a wide orbital, which in so small a cell gains up to 0.3 eV too much by exchange with itself.", "Counting from the valence-band top, the study from r²SCAN's energies, in HSE06's gap of 3.4 eV, has no level in the gap.", "These further numbers aren't settled. By DD-RSH-CAM's own states, at +1, 0, −1, −2 and −3, (+1/0) lies 0.12 eV above the valence-band top. The energy of so spread a hole depends on the cell. At its one k-point, the perfect crystal's highest filled level lies 0.08 eV below the valence-band top, and the hole gains up to 0.32 eV by exchange with itself."]}, "run_times": {"this_property": ["Our DFT code, r²SCAN DFPT permittivity and Born charges with their ground state (8 atoms, 5×5×5 k-mesh, further k-points of its own for the field's response): 11 s on 16 vCPUs (AMD EPYC).", "Our DFT code, RPA@r²SCAN dielectric matrix at one q-point with its ground state (8 atoms, 4 k-points, 638 empty bands, 150 eV screening cutoff): 9 s on 16 vCPUs (AMD EPYC).", "Our DFT code, DD-RSH-CAM single point (8 atoms, 4×4×4 k-mesh): 23 s on 16 vCPUs (AMD EPYC).", "Our DFT code, DD-RSH-CAM's screened stand-in single point with band energies (8 atoms, 4×4×4 k-mesh, bands at 1 k-point): 35 s on 16 vCPUs (AMD EPYC).", "Our DFT code, r²SCAN single point (8 atoms, 4×4×4 k-mesh): 11 s on 4 vCPUs (AMD EPYC 7R43).", "Our DFT code, HSE06 single point with band energies (8 atoms, 4×4×4 k-mesh, bands at 1 k-point): 13 s on 16 vCPUs (AMD EPYC).", "Our DFT code, r²SCAN single point with band energies (8 atoms, 5×5×5 k-mesh, bands at 4 k-points): 7 s on 4 vCPUs (Intel Xeon 6975P-C).", "Our DFT code, r²SCAN DFPT Γ-point phonons, permittivity and Born charges with their ground state (8 atoms, 5×5×5 k-mesh, further k-points of its own for the field's response): 87 s on 4 vCPUs (Intel Xeon Platinum 8488C).", "pydefect, finite-size charge corrections, 48 runs: 1 to 3 s each on 4 vCPUs (AMD EPYC), summing to 1.8 min.", "Its runs, timed or not, include those on the perfect crystal, and the semilocal search for the defect's structures."]}}